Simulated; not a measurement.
{"material": "amorphous Ti₅₆Al₄₄ oxide", "nominal_atomic_percent": {"Al": 15.83, "O": 64.03, "Ti": 20.14}, "how_its_cells_were_made": "The learned potential PET-MAD-S 1.6 cooled 6 melts of about 101 atoms (starting temperature 3100 to 3600 K) at 67 to 78 K/ps, with its pressure corrected to DFT's, to 45% of their starting temperature, and then to 300 K in a few ps. VASP, in r²SCAN+rVV10 without spin, then relaxed each glass's atoms and volume at 0 K. Springs kept the hot anions from pairing. So fast a quench leaves more disorder than a real glass has, and the composition may really crystallise or unmix.", "cell": "Number 6 of 6. One cell's values scatter about the glass's.", "atoms_in_the_cell": {"Al": 16, "O": 66, "Ti": 21}, "structure": {"method": "A learned potential's quench, last relaxed in r²SCAN+rVV10 by our DFT code.", "cubic_cell_side_angstrom": 10.498, "positions_angstrom": {"Al": [[1.96, 2.72, 1.77], [5.49, 5.25, 2.17], [6.29, 2.95, 7.34], [10.46, 1.45, 3.02], [4.11, 4.92, 5.1], [4.5, 9.56, 3.37], [9.53, 3.54, 7.04], [0.19, 7.12, 3.16], [3.23, 7.19, 2.7], [6.14, 8.33, 5.79], [6.69, 7.71, 2.85], [9.07, 6.83, 7.75], [8.58, 5.9, 1.28], [6.37, 10.31, 0.91], [9.92, 4.1, 3.66], [2.86, 5.09, 0.28]], "O": [[2.77, 5.31, 6.48], [3.64, 2.71, 2.13], [5.02, 7.08, 6.41], [9.92, 5.38, 7.07], [8.76, 2.44, 0.35], [5.91, 3.82, 1.28], [2.87, 7.74, 8.02], [1.68, 10.01, 8.62], [8.08, 7.5, 9.16], [0.35, 5.65, 4.14], [9.45, 0.13, 2.49], [5.82, 9.34, 10.03], [5.07, 0.19, 2.18], [1.92, 2.27, 7.32], [9.16, 2.44, 3.85], [9.29, 7.43, 2.07], [3.27, 1.05, 5.48], [0.35, 3.53, 5.72], [7.84, 3.43, 6.3], [3.06, 9.25, 0.1], [2.8, 9.15, 3.26], [1.19, 1.14, 1.59], [6.21, 4.2, 8.75], [0.95, 3.06, 3.21], [8.11, 10.29, 0.02], [7.4, 6.14, 7.06], [3.13, 3.55, 4.64], [2.71, 8.98, 5.89], [4.66, 2.13, 7.79], [3.61, 4.22, 9.46], [5.17, 7.04, 9.06], [6.23, 1.56, 0.55], [6.91, 6.27, 1.88], [9.89, 3.6, 8.83], [3.28, 6.49, 4.36], [0.39, 10.0, 6.49], [0.27, 8.6, 4.06], [0.99, 0.89, 4.36], [8.91, 10.07, 8.33], [0.29, 9.18, 0.49], [0.27, 1.18, 9.57], [2.25, 6.55, 10.09], [1.46, 3.95, 0.6], [2.89, 1.49, 10.06], [5.42, 4.5, 6.38], [1.12, 7.19, 6.2], [9.16, 8.02, 6.41], [8.22, 0.15, 5.02], [6.39, 2.18, 3.59], [3.86, 5.73, 1.66], [8.39, 4.98, 4.32], [6.98, 7.38, 4.57], [5.53, 5.07, 3.95], [1.54, 7.09, 2.03], [0.11, 7.6, 8.66], [8.05, 4.77, 10.47], [5.24, 9.65, 5.0], [10.08, 5.96, 0.08], [6.25, 1.52, 6.16], [6.95, 9.18, 7.1], [4.92, 7.94, 2.74], [9.59, 1.68, 7.29], [7.33, 2.07, 8.69], [4.41, 9.9, 7.85], [9.5, 4.56, 2.0], [7.24, 9.13, 2.01]], "Ti": [[7.65, 1.87, 4.85], [1.73, 0.07, 0.05], [1.2, 8.52, 7.58], [4.7, 0.51, 6.43], [0.74, 0.94, 7.77], [7.03, 5.41, 5.21], [1.57, 9.64, 4.58], [5.32, 2.12, 2.11], [7.0, 3.28, 10.31], [3.24, 2.65, 8.74], [5.78, 5.8, 7.92], [8.9, 9.74, 6.46], [8.89, 1.32, 9.28], [1.94, 2.42, 5.16], [0.78, 7.3, 0.12], [4.12, 8.68, 9.18], [0.94, 5.42, 5.92], [3.16, 7.23, 6.17], [9.97, 3.98, 0.07], [7.38, 9.08, 8.95], [9.11, 9.36, 1.42]]}}, "density": {"method": "The volume that VASP's r²SCAN+rVV10 gave after the learned potential's quench.", "known_error": "It was 4% from the measured density (root mean square) in 45 oxide glasses and dense films.", "g_per_cm3": 3.58}, "thermal_conductivity": {"method": "Calculated by the harmonic theory of Allen and Feldman, in r²SCAN+rVV10 without spin, by our plane-wave PAW DFT code. That relaxed the cell's atoms again at its volume, to 0.003 eV/Å, and found its force constants by perturbation theory, at 500 eV and Γ. They were interpolated to 4×4×4 wavevectors, with the long-ranged forces of the Born charges. A mode's diffusivity sums its couplings to the others by the heat flux, and we gave that sum's delta function a Gaussian's standard deviation of 1.3 meV, which is four spacings of the lower half of the modes. The modes have Bose–Einstein statistics, and the structure is frozen at every temperature. Anharmonicity, the long free paths of sound waves, any electrons' heat and a film's interfaces are left out.", "known_error": "It usually reads low, and it failed its check on films. For about 55 bulk oxide glasses at room temperature, it gave a median 0.8 of the measured value, and 0.65 to 1.1 for eight in ten. About a quarter of those were measured as diffusivities, which we multiplied by our own heat capacities. For 19 oxide and nitride films the median was 0.8 too, but that range was 0.5 to 1.6, and it predicted the changes between one laboratory's films no better than assuming none. In–Zn and In–Ga–Zn oxides read 0.45 to 0.75, and no oxide of Hf or Zr could be checked. Other temperatures are nearly unchecked, and the cold values can be much lower still, as Si₃N₄'s was at 100 K.", "at_300_k_w_per_m_k": 1.31, "along_x_y_and_z_at_300_k_w_per_m_k": [1.4, 1.39, 1.13], "by_temperature_w_per_m_k": {"100 K": 0.557, "150 K": 0.838, "200 K": 1.05, "250 K": 1.2, "300 K": 1.31, "400 K": 1.45, "500 K": 1.53, "600 K": 1.58}}, "dielectric_response": {"method": "Perturbation theory in r²SCAN+rVV10 by our DFT code, on a shifted 2×2×2 mesh, with the ions' part from the harmonic modes at Γ. One soft mode can dominate that part in a cell.", "known_error": "These weren't themselves checked against measurements. In 356 oxide cells both constants were a median 2% above those of a method in VASP, whose static constant erred by about 25% against measured oxides. That one was 1.6 to 1.8 times too high for five of nine films with much La or Zr, and only 0.4 to 0.6 of the four highest measured constants, those of Nb₂O₅, SrTa₂O₆, LaLuO₃ and a bismuth borate.", "electronic_dielectric_constant": 4.21, "static_dielectric_constant": 16.4, "mean_born_charges_e": {"Al": 3.19, "O": -2.23, "Ti": 4.58}}, "run_times": ["r²SCAN+rVV10 relaxation, perturbation theory with a field and Allen–Feldman sums in our DFT code (103 atoms): 503 s on 16 vCPUs (AMD EPYC)."]}